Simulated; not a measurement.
{"formula": "La5Y5Sc2", "space_group": "C2/m", "property": "relaxed structure and formation energy", "method": {"name": "r²SCAN", "program": "dft", "known_error": "On alloys and other crystals with few anions or none in our tests, it missed measured formation enthalpies by 0.05 eV per atom and volumes by 1.5% on average. Its competing phases and elements may have used any of our builds. Put on one zero, their energies agreed within 0.13 meV per atom in nine of ten, but about one magnetic run in fifty ended in another state."}, "notes": ["A learned potential took the relaxation's first steps, and DFT finished it. No distortion of lower symmetry was looked for, except any that an order of spins or orbitals brings, so the crystal may be unstable against one.", "The hull is built from a list of measured and predicted phases of these elements, in the same method. Most of those were relaxed by a learned potential and then loosely by DFT, which in a few left the potential's cell as it was.", "In our tests the cohesive energies of 22 transition metals missed by 0.4 eV per atom on average, and a compound carries its elements' errors in proportion.", "The states at the Fermi level are averaged over about 0.1 eV.", "A label such as La1 counts that element's sites, in the structure's order.", "The formation energy is relative to double hcp La, hcp Y (ferromagnetic in r²SCAN, unlike the real metal; the moments lower that metal by about 40 meV per Y atom) and hcp Sc (ferromagnetic in r²SCAN, unlike the real metal; the moments lower that metal by about 40 meV per Sc atom).", "Our list of phases has no other structure of this formula, so none was compared.", "r²SCAN can give a metal moments that are too large, or that the real one lacks, and can choose the wrong order."], "structure": {"cell": {"a": 15.231, "b": 5.263, "c": 11.365, "beta": 116.59}, "sites": [["La", "2a", 0, 0, 0], ["La", "4i", 0.0794, 0, 0.7515], ["La", "4i", 0.1671, 0, 0.502], ["Y", "2d", 0, 0.5, 0.5], ["Y", "4i", 0.2439, 0, 0.243], ["Y", "4i", 0.3342, 0, 0.9979], ["Sc", "4i", 0.416, 0, 0.7551]], "relaxed_in": "r²SCAN", "before_relaxation": {"source": "a calculated one from the Alexandria database", "space_group": "C2/m", "cell": {"a": 15.364, "b": 5.013, "c": 11.441, "beta": 116.7}, "sites": [["La", "2a", 0, 0, 0], ["La", "4i", 0.0784, 0, 0.7504], ["La", "4i", 0.1654, 0, 0.4997], ["Y", "2d", 0, 0.5, 0.5], ["Y", "4i", 0.2445, 0, 0.2465], ["Y", "4i", 0.3333, 0, 0.9984], ["Sc", "4i", 0.4156, 0, 0.7503]]}}, "values": {"formation_energy_eV_per_atom": 0.068, "energy_above_hull_meV_per_atom": 68, "cohesive_energy_eV_per_atom": 3.96, "band_gap_eV": 0.0, "states_at_fermi_level_per_eV_per_atom": 1.08, "unenhanced_sommerfeld_coefficient_mJ_per_K2_per_mol_of_atoms": 2.54, "density_g_per_cm3": 5.01, "volume_Å3_per_atom": 33.95, "magnetic_order": "antiferromagnetic", "kind_of_order_is_decided_in_this_method": true, "net_moment_μB_per_formula_unit": 0.0, "dimensions_of_bonding": 3, "is_polar": false, "nearest_neighbours_Å": {"La–Y": 3.5, "Y–Sc": 3.5, "La–La": 3.54}, "neighbours": {"La1": "6 Y (2 at 3.50 and 4 at 3.64 Å), 2 La at 3.54 Å and 4 Sc at 3.62 Å [cuboctahedron]", "La2": "3 La (1 at 3.54, 1 at 3.57 and 1 at 3.63 Å), 7 Y at 3.63 to 3.74 Å and 2 Sc at 3.64 Å [cuboctahedron]", "La3": "4 La (1 at 3.57, 1 at 3.63 and 2 at 3.66 Å), 3 Sc (1 at 3.59 and 2 at 3.71 Å) and 5 Y (1 at 3.62, 2 at 3.65 and 2 at 3.69 Å) [cuboctahedron]", "Y1": "8 La (4 at 3.65 and 4 at 3.67 Å), 2 Sc at 3.66 Å and 2 Y at 3.68 Å [cuboctahedron]", "Y2": "6 La at 3.50 to 3.74 Å, 2 Sc at 3.59 Å and 4 Y (2 at 3.59, 1 at 3.62 and 1 at 3.68 Å) [cuboctahedron]", "Y3": "2 Sc at 3.50 and 3.58 Å, 5 Y (2 at 3.59, 1 at 3.62 and 2 at 3.69 Å) and 5 La (1 at 3.63, 2 at 3.64 and 2 at 3.66 Å) [cuboctahedron]", "Sc": "5 Y at 3.50 to 3.66 Å and 7 La at 3.59 to 3.71 Å [cuboctahedron]"}, "lowest_mixture_of_other_formulas": [{"formula": "La", "share_of_atoms": 0.417}, {"formula": "Y", "share_of_atoms": 0.417}, {"formula": "Sc", "share_of_atoms": 0.167}], "energy_above_that_mixture_meV_per_atom": 68}, "run_times": {"relaxation_and_ground_state": ["The learned potential PET-MAD, first guess at the structure, which DFT may not use (12 atoms): 13 s on 4 vCPUs (AMD EPYC).", "r²SCAN single point, 2 runs (12 atoms): 29 s (108 k-points, light settings) and 65 s (30 k-points, spin-polarised) on 4 vCPUs (AMD EPYC).", "r²SCAN single point, 20 runs (spin-polarised): from 27 s (12 atoms, 108 k-points, light settings) to 2.9 min (24 atoms, 120 k-points) on 16 vCPUs (AMD EPYC), summing to 29 min.", "r²SCAN relaxation, 2 runs (spin-polarised, 6 steps): 87 s (12 atoms, 108 k-points) and 3.6 min (24 atoms, 60 k-points) on 16 vCPUs (AMD EPYC).", "r²SCAN single point with band energies (24 atoms, 120 k-points, bands at 111 k-points, spin-polarised): 4.6 min on 16 vCPUs (AMD EPYC).", "Together these used 11 vCPU-hours."]}}